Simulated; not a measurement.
{"formula": "Y2O2S", "space_group": "P-3m1", "property": "point defect", "of": {"defect": "Y vacancy"}, "method": {"name": "HSE06 supercell at one k-point, with the atoms held where r²SCAN left them after a search in PBEsol, and corrected for its size", "program": "VASP 6.6.1, with our DFT code for the band gap and the permittivities, and pydefect 0.10.1 for the correction"}, "notes": ["Charges from +3 to −3 were calculated, in a supercell of 60 atoms whose images lie 10.1 Å apart. There, at one mean-value k-point, away from Γ, VASP relaxed 36 defect structures with PBEsol, and then, with r²SCAN, the best at each charge that the defect held. A relaxation stops, often at its first step in the second functional, once it is predicted to gain under 4 meV more in the first or 8 meV in the second, and that gain is counted. One that runs out of steps may have up to 50 meV left. The size correction (after Kumagai and Oba) uses a static permittivity of 13.1 to 13.6 by axis.", "At a charge of −1 or above, the vacancy's holes can bond the anions around it in many ways. So further starting structures brought those anions together, or moved one towards the empty site. The most promising new structures, if any, were also relaxed in r²SCAN, and count where it finds them clearly lower. A still lower one isn't ruled out.", "The remaining notes are on the crystal's structure and ground state.", "The gap in r²SCAN is typically 20 to 30% too narrow, by our tests."], "caution": "Some of these results are doubtful; see the notes after them.", "values": {"host_band_gap_eV": 4.14, "stable_charges": [3, 1, -3], "transition_levels": [{"charges": "+3/+1", "above_valence_band_eV": 1.24, "below_conduction_band_eV": 2.9}, {"charges": "+1/-3", "above_valence_band_eV": 1.36, "below_conduction_band_eV": 2.78}]}, "structure": {"cell": {"a": 3.792, "c": 6.6}, "sites": [["Y", "2d", "1/3", "2/3", 0.2831], ["O", "2d", "1/3", "2/3", 0.6292], ["S", "1a", 0, 0, 0]], "relaxed_in": "r²SCAN", "starting_structure": "a calculated one from the Materials Project"}, "ground_state": {"method": "r²SCAN", "program": "our DFT code", "energy_above_hull_meV_per_atom": 0, "magnetic_order": "none"}, "notes_on_the_results": {"notes": ["VASP then ran HSE06 on eight of the defect's structures and on the perfect cell, with the atoms held. Those are the states that were stable in r²SCAN or might become so, and the hybrid hasn't tested any other charge. The valence-band top is the perfect cell's highest level, moved by r²SCAN's step from its k-point to the true top, and the gap of 4.1 eV is HSE06's by our DFT code.", "As the Fermi level rises through the gap, the defect's charge goes from +3 to +1, then −3. (+3/+1) lies 1.24 eV above the valence-band top and 2.90 eV below the conduction-band bottom. It takes more than one electron at once (negative U), and there the charge +2 lies 1.09 eV higher. (+1/−3) lies 1.36 eV above the valence-band top and 2.78 eV below the conduction-band bottom. It takes more than one electron at once (negative U), and there the charge 0 lies 0.69 eV higher, −1 lies 0.33 eV higher and −2 lies 0.50 eV higher.", "Counting from the valence-band top, the study from r²SCAN's energies, in the same gap, has (+3/+1) at 1.09 eV; (+1/−3) at 1.27 eV.", "At a charge of −3, its 4 nearest O (at first 2.27 Å away) move by 0.1 to 0.3 Å outwards. At a charge of +1, one S atom nearby moves 2.2 Å towards the site, and then has 1 O at 1.67 Å and 1 S at 2.09 Å. At a charge of +3, one S atom nearby moves 3.4 Å, into the empty site, and then has 3 O at 1.56 to 1.60 Å.", "At a charge of +3, HSE06 leaves a force of 0.7 eV/Å, net of any in the perfect cell, on an atom, so that state might gain up to some tenths of an eV by relaxing.", "At a charge of +3 it has in effect become S on Y's site beside a vacancy of S. No barrier to that change was calculated, so a plain vacancy may persist, with other levels. Only the nearest neighbours are listed, so longer bonds may be left out.", "HSE06 often makes so wide a gap too narrow, by a few tenths of an eV or, in the widest, by over 2 eV, so levels may lie further from one edge or both than is given, and one just inside the true gap may be missed."], "on_the_method": {"known_error": "This sort of defect wasn't checked systematically, but donors' levels deeper than 0.1 eV were 0.3 eV from measured ones on average, and anion vacancies' 0.5 eV."}}, "run_times": {"this_property": ["Our DFT code, r²SCAN single point (5 atoms, 144 k-points): 5 s on 4 vCPUs (Intel Xeon).", "Our DFT code, HSE06 single point with band energies (5 atoms, 75 k-points, bands at 3 k-points): 10 s on 16 vCPUs (AMD EPYC).", "Our DFT code, r²SCAN single point with band energies (5 atoms, 288 k-points, bands at 4 k-points): 6 s on 4 vCPUs (AMD EPYC).", "Our DFT code, r²SCAN DFPT Γ-point phonons, permittivity and Born charges with their ground state (5 atoms, 144 k-points, further k-points of its own for the field's response): 19 s on 4 vCPUs (AMD EPYC).", "pydefect, finite-size charge corrections, 55 runs: 2 to 7 s each on 4 vCPUs, summing to 2.2 min.", "Its runs, timed or not, include those on the perfect crystal, and the semilocal search for the defect's structures."]}}